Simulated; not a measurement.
{"formula": "Fr2NaCmBr6", "space_group": "Fm-3m", "property": "refractive index and optical absorption", "method": {"name": "r²SCAN+rVV10 by independent particles, moved to HSE06's gap, without excitons, local fields, phonons or spin–orbit coupling", "program": "dft", "known_error": "We have no test on magnets, and in our tests on 54 other crystals with direct gaps over 1.2 eV, it missed the refractive index measured below the gap by 3% on average."}, "notes": ["In a magnet one shift for all transitions is crude, and those within an ion's own shell, which colour many such crystals, are missing. If p, d or f levels of Cm form a band edge, spin–orbit coupling mixes them, which can brighten a weak or forbidden transition, though not one that parity forbids. r²SCAN+rVV10 misplaces the f levels of Cm, so the transitions from or to them are unreliable.", "Spin–orbit coupling, which is left out, narrows the band gap by an estimated 0.30 eV, and may move the onsets by as much.", "The onsets share the error of HSE06's gap. We have no test on such magnets, and in our tests on four magnetic dioxides of actinides HSE06 missed the measured gap by 0.3 eV on average.", "The remaining notes are on the crystal's structure and ground state.", "Nearly all the compounds of Cm and Fr from which the hull is built are copies of like elements' compounds, so a missing competing phase is likelier than usual.", "The gap of a halide in r²SCAN+rVV10 is typically 25 to 35% too narrow, by our tests.", "With spin–orbit coupling a gap in r²SCAN+rVV10 is usually too narrow, so it needn't be nearer the real one than the gap without.", "r²SCAN+rVV10 can choose the wrong magnetic order, or give one to a crystal that really has none."], "caution": "The crystal's structure or ground state is in some doubt; see the notes after the results.", "structure": {"cell": {"a": 11.361}, "sites": [["Fr", "8c", 0.25, 0.25, 0.25], ["Na", "4a", 0, 0, 0], ["Cm", "4b", 0.5, 0.5, 0.5], ["Br", "24e", 0.2509, 0, 0]], "relaxed_in": "r²SCAN+rVV10", "starting_structure": "a guess, made by putting other elements into another crystal's structure, with its cell estimated from like compounds, by learned potentials and a fit to DFT's volumes"}, "values": {"refractive_index_at_long_wavelengths": 1.75, "electronic_permittivity": 3.06, "refractive_index_at_589_nm": 1.78, "abbe_number": 40, "onset_of_direct_absorption_at_1_per_μm_eV": 5.48, "onset_above_band_gap_eV": 0.14, "onset_of_direct_absorption_at_10_per_μm_eV": 6.25, "direct_absorption_at_589_nm_per_μm": 0, "efficiency_of_an_ideal_solar_cell_0.5_μm_thick_by_direct_absorption_percent": 0.0}, "ground_state": {"method": "r²SCAN+rVV10", "program": "dft", "energy_above_hull_meV_per_atom": 0, "magnetic_order": "ferromagnetic", "kind_of_order_is_decided_in_this_method": false}, "notes_on_the_results": {"notes": ["Every transition is moved up by 1.51 eV, which makes the least direct gap 5.34 eV, as in HSE06. That is also its band gap.", "The transition across r²SCAN+rVV10's least direct gap, at Γ, is forbidden or nearly so: its Kane energy 2|p|²/m is under 0.01 eV. The first transition at that point whose mean Kane energy is 1 eV or more lies 0.79 eV higher.", "Up to 12 eV, the mean ε₂, smoothed by 0.1 eV, has 6 peaks, of which the lowest in energy and the most prominent are 0.59 at 5.8 eV, 2.3 at 6.9 eV, 3.4 at 8.0 eV and 4.1 at 9.3 eV.", "The remaining notes are on the crystal's structure and ground state.", "The magnetic order is undecided, since the lowest states are too close to rank with confidence. The spins lie 8.0 Å or more apart and hardly couple, so they would be paramagnetic at all but the lowest temperatures.", "The gap depends on the order: in r²SCAN+rVV10 and on the same k-points, another state, with opposed spins and no net moment, has a gap that is 0.09 eV wider."]}, "run_times": {"this_property": ["HSE06 single point with band energies (10 atoms, 16 k-points, bands at 2 k-points, spin-polarised): 2.6 min on 16 vCPUs (Intel Xeon).", "r²SCAN+rVV10 single point with independent-particle optics, 2 runs (10 atoms, 128 k-points, spin-polarised): 40 s (1 k-point for the optics, 41 empty bands) and 5.4 min (75 empty bands, k·p interpolation between the k-points) on 4 vCPUs (AMD EPYC).", "Together these used 66 vCPU-minutes."]}}